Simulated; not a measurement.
{"formula": "AgZn2GaO4", "space_group": "I-42m", "property": "point defect", "of": {"defect": "Al on Zn's site"}, "method": {"name": "r²SCAN supercell at one k-point, searched from several starting structures in PBEsol, relaxed in VASP, given its energies by single points in our DFT code, corrected for its size, and set against HSE06's band edges", "program": "VASP 6.6.1 for the supercells' structures, with our DFT code for their energies, our DFT code for the band edges and the permittivity, and pydefect 0.10.1 for the correction", "known_error": "Twenty donors' levels were 0.15 eV from measured ones on average, but the seven deeper than 0.1 eV were 0.4 off and the worst 1.4; formation energies were 0.5 eV off for Schottky and Frenkel pairs, nearly all in halides, and a like calculation of neutral oxygen vacancies was 0.8 eV off. All those tests but the oxygen vacancies' had VASP's energies for the supercells, and not our DFT code's. The cells weren't relaxed again in our DFT code, which would usually change the energies only slightly."}, "notes": ["Charges from +1 to −1 were calculated, in a supercell of 64 atoms whose images lie 9.7 Å apart. There, at one mean-value k-point, away from Γ, VASP relaxed nine defect structures with PBEsol, and then, with r²SCAN, the best at each charge that the defect held. A relaxation stops, often at its first step in the second functional, once it is predicted to gain under 4 meV more in the first or 8 meV in the second, and that gain is counted. One that runs out of steps may have up to 50 meV left. The size correction (after Kumagai and Oba) uses a static permittivity of 9.4 to 10.9 by axis.", "Only the nearest neighbours are listed, so longer bonds may be left out.", "The remaining notes are on the crystal's structure and ground state.", "r²SCAN puts Cu's and Ag's filled d levels too high, so such a compound's gap is typically 0.8 to 1.5 eV too narrow, and can close."], "caution": "Some of these results are doubtful; see the notes after them.", "structure": {"cell": {"a": 4.84, "c": 8.588}, "sites": [["Ag", "2a", 0, 0, 0], ["Zn", "4d", 0, 0.5, 0.25], ["Ga", "2b", 0, 0, 0.5], ["O", "8i", 0.2091, 0.2091, 0.3637]], "relaxed_in": "r²SCAN", "starting_structure": "a calculated one from the Alexandria database"}, "values": {"host_band_gap_eV": 1.65, "stable_charges": [1, 0], "further_charges_may_be_stable": true, "transition_levels": [{"charges": "+1/0", "above_valence_band_eV": 1.62, "below_conduction_band_eV": 0.03, "kind": "shallow donor"}], "formation_energy_with_fermi_level_at_valence_band_top_eV": {"+1": -0.32, "0": 1.3}, "formation_energy_with_fermi_level_in_mid_gap_eV": 0.5, "growth_for_these_energies": {"chemical_potentials_from_elements_at_0_K_eV": {"Al": -7.65, "Zn": -2.71}, "in_equilibrium_with": ["the phases into which the crystal would decompose, in its place", "elemental Ag", "solid ZnO from the Materials Project", "solid AgGaO₂ from the Materials Project", "solid ZnAl₂O₄ from the Materials Project", "solid ZnGa₂O₄ from the Materials Project"]}}, "ground_state": {"method": "r²SCAN", "program": "our DFT code", "energy_above_hull_meV_per_atom": 79, "magnetic_order": "none"}, "notes_on_the_results": {"notes": ["Aligned by the mean electrostatic potential, HSE06's valence-band top lies 0.85 eV below r²SCAN's, and its conduction-band bottom 0.36 eV above r²SCAN's, whose gap is 0.44 eV with the supercell's settings. Unless it is said below, a deep level stays put while those edges move, so its depth changes by that edge's shift.", "The formation energies and levels are from single points in our DFT code with r²SCAN, at the same k-point, on the structures that VASP relaxed: the perfect cell's and the defect's at a charge of +1. The elements' energies are our DFT code's too, as the chemical potentials are. The structures, the spins, the orbitals that decide which states count and the band masses are VASP's. So are r²SCAN's own gap and band edges above.", "The level (+1/0) is shallow: no deeper state of its electron was found by a search that began in PBEsol, and a hydrogen-like model with a calculated band mass of 0.19 free-electron masses binds it by roughly 0.027 eV.", "At a charge of +1, it has 4 O at 1.80 Å, where Zn had 4 O at 1.99 Å.", "By these energies the crystal can't form from O₂ at 1000 K and 1 bar (−1.10 eV for O), so, of the growths that its competing phases allow, the one that needs the least of that gas is taken, whether or not it is the best. These energies put the crystal 79 meV per atom above its competing phases of other formulas, so it is taken as level with them, which narrows the chemical potentials' range or fixes them.", "At a charge of −1 the extra electrons spread widely from each of the search's usual starting structures that settled in PBEsol, whose conduction band lies too low. So three distorted starting structures were relaxed again at a k-point where that band lies 1.03 eV higher. None gave a settled structure with those electrons localised in the gap. A DX centre isn't ruled out.", "With the Fermi level less than 0.32 eV above the valence-band top its energy is below zero, so it would form until it had pushed the Fermi level back. No growth is in equilibrium with so unstable a crystal. Its own atoms' chemical potentials are on average 0.08 eV higher than those that are used, and one element's may be many times that, which would shift the formation energies, but not the levels."]}, "run_times": {"this_property": ["Our DFT code, r²SCAN single point, 3 runs: from 4 s (8 atoms, 5×5×5 k-mesh) to 21 s (64 atoms, 1 k-point) on 4 vCPUs, summing to 42 s.", "Our DFT code, HSE06 single point (8 atoms, 6×6×6 k-mesh): 22 s on 16 vCPUs (AMD EPYC).", "Our DFT code, r²SCAN single point with band energies (8 atoms, 6×6×6 k-mesh, bands at 4 k-points): 7 s on 4 vCPUs (AMD EPYC).", "Our DFT code, r²SCAN DFPT Γ-point phonons, permittivity and Born charges with their ground state (8 atoms, 432 k-points, 12×12×12 k-mesh for the density and further k-points of its own for the field's response): 2.1 min on 16 vCPUs (AMD EPYC).", "pydefect, finite-size charge corrections, 8 runs: 2 s each on 4 vCPUs, summing to 16 s.", "Its runs, timed or not, include those on the perfect crystal, and any on an element, but not those behind its hull of competing phases."]}}